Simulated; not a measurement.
{"material": "amorphous Ge₃₂As₁₃Te₅₅", "family": "selector and phase-change alloys", "design": {"base": "Te", "second": "Ge", "second_percent": 32, "third": "As", "third_percent": 13, "fourth": null, "fourth_percent": 0}, "nominal_atomic_percent": {"As": 13.0, "Ge": 32.0, "Te": 55.0}, "method": "One cell of this glass, which learned potentials quenched from the melt and DFT then relaxed. One cell's values scatter about the glass's. The melts were cooled under a load, which was chosen to bring six trial glasses near their measured densities. So fast a quench leaves more disorder than a real glass has, and the composition may really crystallise or unmix. The cells were relaxed in r²SCAN+rVV10 at one k-point, without spin, first by VASP and then more tightly by our DFT code, which moved this cell's atoms by up to 0.18 Å. The density, the neighbours, the spectrum and HSE06's levels are our DFT code's, of the cells as it left them. The moduli, the formation energy and any dielectric constant are VASP's, of the cells as VASP had left them. A cell counts as relaxed if no force is over 0.15 eV/Å. A learned potential proposes how the ions follow a strain or a field, and directions in which it slides are pinned. That can leave one cell's modulus a fifth too high. The moduli are Voigt's averages, an upper bound. Neighbours are counted within 0.4 Å of the sum of their covalent radii but not across four-membered rings, and their means are over the atoms. The mean bond length averages each kind of bond's median. The formation energy is from the elements' crystals and molecules, whose runs had their own cutoff and k-meshes, with no correction. The electrons' responses are plain r²SCAN's. The spectrum is our DFT code's, of independent electrons on a 2×2×2 mesh, with the empty bands raised by HSE06's shift. Tauc's line is fitted where α is 100,000 to 400,000 per cm. The index is at 1550 nm, from that spectrum alone. The index leaves out the defects' absorption, below the Tauc gap or under 0.25 eV in r²SCAN. A nearly gapless cell's index can be a fifth from the others'. In plain r²SCAN this cell's gap is 0.26 eV at Γ, but 0.01 eV on the spectrum's mesh, so a gap at Γ overstates its band gap.", "check_against_measurements": {"summary": "Against measurements on chalcogenide films and glasses, this method's mean error, and its root-mean-square error in a change, were: density 3% low and 4% (32 cases, and 1 with no value); Young's modulus 14% low and 20% (32 cases); index 7% high and 11% (18 cases); dielectric constant κ 4% high and 24% (8 cases, and 2 with no value); Tauc gap 22% low and 29% (27 cases). Over amorphous materials of all sorts, they were 1% high and 2% for 50 bond lengths, and 1% high and 13% for 53 coordination numbers. Between like materials the Tauc gap did no better than predicting no change. There were too few cases to judge dielectric constant κ. No formation energy or thermal conductivity was compared. The check didn't have our DFT code's relaxation, spectra and levels, so the errors with those are untested.", "properties": {"density": {"bar": "met", "least_change_taken_as_resolved": "10%"}, "Young's modulus": {"bar": "missed, with an error in a change of 20%, against a bar of 13% and 44% for predicting no change", "least_change_taken_as_resolved": "22%"}, "refractive index": {"bar": "missed, with an error in a change of 11%, against a bar of 3.5% and 22% for predicting no change", "least_change_taken_as_resolved": "13%"}, "mean bond length": {"bar": "missed, with an error in a change of 2.7% among films, against a bar of 2% and 22% for predicting no change", "least_change_taken_as_resolved": "4%"}, "mean coordination number": {"bar": "missed, with an error in a change of 13% (15% among films), against a bar of 10% and 69% for predicting no change", "least_change_taken_as_resolved": "17%"}}, "failed": {"Tauc gap, between like materials": "an error in a change of 29%, against a bar of 9% and 24% for predicting no change"}}, "atoms_in_the_cell": {"As": 12, "Ge": 32, "Te": 54}, "density_g_per_cm3": 5.425, "youngs_modulus_gpa": null, "mean_coordination": 2.796, "mean_bond_length_angstrom": 2.659, "formation_energy_ev_per_atom": 0.075, "refractive_index": 4.362, "tauc_gap_ev": 0.346, "bulk_modulus_gpa": null, "shear_modulus_gpa": null, "hse06_gap_between_levels_at_gamma_ev": 0.425, "failures": ["It gave no response to a field. As VASP had left it, its gap in r²SCAN is under 0.25 eV, which is too narrow for a finite field."], "structure_from_the_learned_potential": {"cubic_cell_side_angstrom": 14.52, "positions_angstrom": {"As": [[4.054, 6.592, 11.795], [1.126, 5.465, 10.062], [8.642, 3.472, 1.626], [2.486, 10.73, 2.836], [4.596, 5.162, 8.08], [0.584, 3.618, 11.557], [13.159, 14.392, 7.212], [6.241, 4.022, 1.91], [1.556, 7.077, 11.93], [4.045, 9.291, 4.229], [2.487, 9.036, 0.924], [10.746, 5.828, 4.455]], "Ge": [[13.342, 2.218, 8.101], [11.294, 0.919, 2.6], [1.975, 5.739, 3.713], [9.016, 12.125, 0.203], [10.889, 11.935, 9.476], [13.841, 8.96, 11.516], [1.554, 1.027, 0.116], [8.394, 7.747, 10.112], [11.211, 0.402, 11.54], [4.81, 12.951, 5.756], [10.652, 7.959, 0.579], [0.296, 7.923, 0.793], [3.119, 10.373, 11.045], [11.804, 6.088, 2.176], [9.048, 4.086, 4.016], [10.146, 8.862, 7.546], [6.58, 8.786, 0.197], [10.561, 6.32, 13.141], [12.709, 3.958, 11.606], [12.371, 14.376, 0.432], [8.69, 12.814, 10.413], [1.671, 13.535, 11.589], [5.57, 2.125, 6.213], [5.318, 11.957, 13.548], [7.558, 6.367, 6.843], [3.476, 4.776, 10.228], [9.3, 7.678, 3.738], [1.974, 0.827, 5.488], [13.945, 13.085, 3.558], [11.217, 3.959, 13.554], [8.277, 12.769, 7.27], [7.331, 1.236, 4.394]], "Te": [[7.508, 13.432, 12.776], [9.509, 2.14, 12.972], [3.88, 2.337, 11.091], [13.419, 4.009, 6.226], [13.069, 13.315, 9.734], [13.46, 1.081, 12.895], [14.112, 1.114, 4.407], [5.941, 7.389, 8.765], [6.567, 4.887, 4.565], [2.579, 2.508, 2.045], [11.267, 9.531, 10.32], [6.555, 3.471, 8.289], [0.339, 10.785, 4.404], [11.36, 12.515, 13.411], [10.656, 11.78, 6.843], [9.61, 2.094, 5.6], [12.158, 6.479, 11.024], [5.362, 9.619, 12.132], [12.288, 8.425, 5.957], [8.689, 0.803, 1.779], [8.079, 6.825, 1.606], [8.64, 0.358, 8.765], [6.164, 3.461, 12.226], [3.529, 14.196, 13.488], [4.8, 0.058, 7.719], [2.645, 8.62, 9.151], [5.211, 1.638, 2.074], [3.758, 12.629, 10.073], [8.12, 6.198, 12.315], [0.234, 13.27, 1.048], [4.717, 5.181, 13.908], [4.175, 10.619, 6.554], [7.32, 13.024, 4.806], [14.098, 7.132, 3.16], [5.833, 11.093, 1.494], [12.957, 9.438, 14.382], [13.774, 6.708, 7.59], [1.172, 10.952, 12.632], [11.353, 2.711, 9.729], [0.637, 5.684, 13.988], [7.935, 8.79, 5.611], [7.126, 11.195, 9.008], [8.834, 9.73, 13.495], [3.105, 3.148, 5.894], [2.418, 7.711, 5.555], [3.296, 13.804, 3.845], [3.7, 6.966, 1.956], [0.957, 1.877, 9.599], [10.718, 9.591, 2.782], [11.36, 12.855, 3.449], [0.032, 9.446, 8.798], [9.755, 6.134, 8.355], [12.497, 3.675, 1.291], [1.214, 13.848, 7.496]]}}, "structure_relaxed_by_dft": {"cubic_cell_side_angstrom": 14.574, "positions_angstrom": {"As": [[4.262, 6.346, 12.123], [1.258, 5.442, 10.24], [8.455, 3.661, 1.478], [2.365, 10.718, 2.908], [4.732, 5.331, 8.048], [0.71, 3.55, 11.673], [13.242, 14.454, 7.293], [6.046, 4.288, 1.859], [1.82, 7.037, 12.077], [3.923, 9.339, 4.365], [2.53, 8.904, 1.143], [10.756, 5.804, 4.497]], "Ge": [[13.429, 2.2, 8.237], [11.155, 0.984, 2.661], [1.772, 5.808, 4.071], [8.815, 12.274, 0.086], [11.149, 11.945, 9.339], [13.902, 9.171, 11.726], [1.18, 1.091, 0.233], [8.494, 7.609, 10.299], [11.163, 0.187, 11.679], [4.927, 12.99, 5.657], [9.97, 8.098, 0.336], [0.32, 7.867, 0.865], [3.22, 10.62, 11.064], [11.768, 6.025, 2.15], [8.99, 4.22, 3.858], [10.18, 8.845, 7.774], [6.208, 9.051, 14.516], [10.592, 6.166, 13.378], [12.87, 3.931, 11.777], [12.289, 14.402, 0.488], [9.17, 13.233, 10.289], [1.483, 13.642, 11.615], [5.631, 2.277, 6.074], [5.228, 12.286, 13.358], [7.83, 6.31, 6.913], [3.662, 4.832, 10.232], [9.445, 7.732, 3.747], [2.026, 0.798, 5.405], [13.844, 13.068, 3.596], [11.405, 3.787, 13.778], [8.662, 12.823, 7.083], [7.421, 1.17, 4.304]], "Te": [[7.502, 13.546, 12.602], [9.632, 1.938, 13.21], [4.092, 2.259, 10.669], [13.551, 3.888, 6.244], [13.27, 13.364, 9.752], [13.509, 0.967, 12.957], [14.169, 1.04, 4.385], [6.164, 7.467, 8.747], [6.534, 5.002, 4.489], [2.313, 2.628, 2.126], [11.419, 9.627, 10.466], [6.633, 3.565, 8.211], [0.208, 10.772, 4.451], [11.296, 12.518, 13.482], [11.004, 11.662, 6.684], [9.664, 2.192, 5.37], [12.333, 6.553, 11.429], [5.602, 9.945, 11.867], [12.386, 8.372, 6.265], [8.482, 0.981, 1.725], [7.93, 7.02, 1.709], [9.109, 0.503, 8.317], [6.031, 2.964, 12.525], [3.153, 14.457, 13.598], [5.015, 0.137, 7.56], [2.754, 8.696, 9.364], [4.996, 1.887, 2.059], [3.776, 12.947, 10.151], [8.181, 5.939, 12.399], [0.073, 13.237, 1.099], [4.058, 4.381, 13.845], [4.143, 10.753, 6.615], [7.49, 13.025, 4.663], [14.015, 7.142, 3.195], [5.725, 11.353, 1.27], [13.055, 9.363, 14.401], [13.86, 6.414, 7.639], [1.273, 11.002, 12.738], [11.471, 2.744, 9.897], [0.786, 5.652, 14.104], [8.102, 8.825, 5.657], [7.403, 11.557, 8.939], [8.638, 9.843, 13.353], [3.129, 3.196, 5.8], [2.251, 7.862, 5.782], [3.347, 13.813, 3.747], [3.552, 6.778, 2.247], [1.055, 1.871, 9.668], [10.874, 9.488, 2.409], [11.244, 12.885, 3.396], [0.067, 9.221, 9.09], [9.959, 6.133, 8.533], [12.653, 3.583, 1.479], [1.266, 13.892, 7.439]]}}, "structure_as_vasp_had_left_it": {"cubic_cell_side_angstrom": 14.575, "positions_angstrom": {"As": [[4.246, 6.412, 12.085], [1.268, 5.404, 10.198], [8.372, 3.681, 1.471], [2.338, 10.743, 2.873], [4.744, 5.293, 8.075], [0.735, 3.531, 11.665], [13.237, 14.437, 7.283], [5.984, 4.333, 1.916], [1.784, 7.04, 12.013], [3.911, 9.359, 4.314], [2.49, 8.948, 1.09], [10.752, 5.774, 4.504]], "Ge": [[13.465, 2.178, 8.238], [11.066, 1.032, 2.627], [1.805, 5.796, 4.011], [8.822, 12.311, 0.102], [11.123, 11.939, 9.327], [13.902, 9.14, 11.635], [1.18, 1.11, 0.221], [8.509, 7.655, 10.327], [11.157, 0.182, 11.651], [4.894, 12.986, 5.652], [10.103, 8.126, 0.362], [0.268, 7.909, 0.831], [3.276, 10.576, 11.067], [11.767, 6.003, 2.148], [8.967, 4.211, 3.851], [10.21, 8.85, 7.769], [6.27, 9.017, 14.539], [10.644, 6.17, 13.393], [12.893, 3.886, 11.78], [12.269, 14.436, 0.465], [9.139, 13.229, 10.287], [1.491, 13.584, 11.667], [5.614, 2.277, 6.107], [5.234, 12.254, 13.392], [7.855, 6.292, 6.941], [3.671, 4.805, 10.255], [9.433, 7.706, 3.759], [1.997, 0.806, 5.425], [13.807, 13.083, 3.574], [11.43, 3.779, 13.785], [8.636, 12.825, 7.078], [7.375, 1.152, 4.303]], "Te": [[7.481, 13.562, 12.615], [9.643, 1.935, 13.23], [4.085, 2.249, 10.792], [13.632, 3.907, 6.289], [13.261, 13.334, 9.763], [13.525, 0.954, 12.925], [14.122, 1.037, 4.429], [6.172, 7.438, 8.759], [6.544, 5.012, 4.585], [2.235, 2.681, 2.147], [11.38, 9.598, 10.414], [6.647, 3.527, 8.264], [0.157, 10.763, 4.389], [11.292, 12.53, 13.463], [10.979, 11.659, 6.664], [9.652, 2.143, 5.324], [12.373, 6.53, 11.412], [5.671, 9.935, 11.868], [12.386, 8.343, 6.225], [8.367, 0.979, 1.707], [7.987, 6.994, 1.673], [9.079, 0.509, 8.315], [6.072, 3.026, 12.576], [3.178, 14.424, 13.651], [4.985, 0.119, 7.571], [2.807, 8.683, 9.326], [4.912, 1.935, 2.108], [3.78, 12.93, 10.173], [8.217, 5.983, 12.439], [0.059, 13.268, 1.085], [4.157, 4.519, 13.918], [4.105, 10.74, 6.597], [7.462, 13.008, 4.651], [14.024, 7.13, 3.182], [5.767, 11.327, 1.3], [13.041, 9.464, 14.395], [13.932, 6.489, 7.674], [1.319, 10.931, 12.739], [11.49, 2.73, 9.88], [0.775, 5.679, 14.08], [8.067, 8.778, 5.664], [7.382, 11.545, 8.939], [8.687, 9.856, 13.399], [3.105, 3.205, 5.858], [2.276, 7.845, 5.743], [3.312, 13.831, 3.745], [3.565, 6.83, 2.179], [1.081, 1.813, 9.68], [10.903, 9.467, 2.506], [11.197, 12.933, 3.37], [0.147, 9.298, 8.959], [9.991, 6.154, 8.589], [12.719, 3.575, 1.467], [1.254, 13.855, 7.442]]}}, "notes_on_the_results": {"why_null": "Values of youngs_modulus_gpa, bulk_modulus_gpa and shear_modulus_gpa that aren't known to be sound are left out."}, "run_times": ["melt and quench on a learned NEP in LAMMPS, and an anneal on PET-MAD-S 1.6, 6 runs (96 to 102 atoms): 930 to 1,210 s each on 4 vCPUs (AMD EPYC).", "r²SCAN+rVV10 relaxation in our DFT code, 6 runs (96 to 102 atoms): 306 to 565 s each on 8 vCPUs (AMD EPYC).", "r²SCAN optical spectrum and HSE06 levels in our DFT code, 6 runs (96 to 102 atoms): 113 to 289 s each on 16 vCPUs (AMD EPYC, Intel Xeon)."]}